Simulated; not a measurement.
{"fragment": "CCH2CH2CCCHCHC", "formula": "C8H6", "covered_by": "O*, 6 in the cell, or 5.8 a nm²", "face": "Ir(111)", "about": "Part of a network of reactions for the thermal atomic layer deposition of Ir on itself. The slab was cut from the crystal at rev-vdW-DF2's lattice (a = 3.859 Å), and is 11.1 Å thick, with its lowest 67% of atoms held. In rev-vdW-DF2's tests of this slab with Cl, CO and an adatom, a finer k-mesh than the energies' moved an energy of adsorption by up to 0.02 eV (1.0%), a wider cell (where the site was the same) by 0.05 eV (2.3%), and more held layers by 0.06 eV (2.9%), where the percentages are of those energies' mean size.", "method": "Plane-wave PAW DFT in our DFT code. rev-vdW-DF2 made the structures and vibrations, from starts that learned potentials proposed, and r²SCAN+rVV10, optB88-vdW and RPBE are single points on those structures. optB88-vdW is close kin to rev-vdW-DF2, so their agreement shows little. RPBE has no dispersion, so it binds large fragments too weakly, to the slab and to each other. A star marks what is adsorbed. Energies are electronic, with no zero-point energy unless they say so. PET-MAD ran with D3 dispersion. The slab is Ir96, with its lowest 64 atoms held, in a cell of 1.03 nm² by 27.5 Å, with a dipole correction. Its k-mesh is 2×2 shifted for structures and 3×3 shifted for energies, which are extrapolated from a Gaussian smearing of 0.2 eV. Each energy had a search for lower electronic states. rev-vdW-DF2's also tested for a magnet, and the other methods have spin only where it found one. In a bond or a structure the slab's atoms are marked (s) and the layer's (l), and z is from the slab's highest atom under the layer alone. Atoms count as bonded within 1.22 times the sum of their covalent radii plus 0.1 Å, and hollows of different stacking aren't told apart. Wavenumbers are with the slab held still, so by the reduced mass the stretch of a bond to one of its atoms is too low, by up to about half where that atom is much the lighter. The layer is held still too, so the stretch of a heavy atom's bond to one of its light atoms can be several times too low. The layer's copies are spectators, and whatever the equation names is added to them. Every structure has that same count, which stay whole on the slab but are arranged anew, and its energy is taken against the layer alone, as its own search arranged it, which needn't be the lowest way. What is added can squeeze the spectators into the rest of a small cell, which can cost more than on a wide face at this coverage. Only a metal atom that is added, bare or in a complex, may bond to spectators, and not if one of its ligands is their like. Any other bond to one counts as another species, and so as another step. Whether such a layer would form, or last at a process's temperature, isn't tested here.", "the_layer_alone_in_rev-vdW-DF2": {"copies_by_their_bonds": {"O to 3 Ir": 6}}, "known_errors": ["Against 9 binding energies of H, O and small molecules on Ru, Rh and Ir, derived from measurements, the mean absolute error was 0.33 eV (29% of the mean size) in rev-vdW-DF2, 0.49 (43%) in r²SCAN+rVV10, 0.33 (29%) in optB88-vdW and 0.29 (25%) in RPBE. In rev-vdW-DF2, all of them were too strong. RPBE's error is mostly that of NH₃ and two alkanes, which it binds too weakly or not at all. In rev-vdW-DF2, 7 differences between them of over 0.2 eV (0.61 on average) were 25% off, and 100% had the right sign. So rev-vdW-DF2 missed our pass mark (0.2 eV and 25%, with differences under 50% off and 85% right in sign). Trends between faces are barely tested. No measured case had a halogen, a precursor or a large ligand, or was on Mo or a compound.", "That check is of clean faces. Among spectators only two values were checked, water's binding among O on Ru and CO's barrier to burning among O on Rh (with 0.44 of a layer, against the measured 0.5), and the mean absolute error was 0.18 eV (20% of the mean size) in rev-vdW-DF2, 0.33 (37%) in r²SCAN+rVV10, 0.18 (21%) in optB88-vdW and 0.27 (30%) in RPBE. These are too few for a pass.", "A lower arrangement may exist. A fragment that is no step's reactant has seldom had such a start.", "Of 161 random states and tops on covered faces, a search twice as long from another seed found one lower by over 0.1 eV for 29 (18%), by 1.12 eV at most, and only a higher one for 25. It found one for 1 of the 2 that had none.", "In 14 random cases with no spin in the narrower cells, VASP's r²SCAN+rVV10 gave the saddles' heights over their two ends within 0.008 eV of this program's on average (1.0% of their mean size), and 0.04 eV at worst."], "search": "The learned potential PET-MAD relaxed 72 starts, and then 32 changes to the lowest. Some were set aside, as it broke up (7 starts); a spectator rose out of contact with the slab (3 starts); it bonded to a spectator (3 starts). Another learned potential relaxed the lowest again. DFT relaxed 5 of the proposed structures.", "reaction": "8 CH4(g) → CCH2CH2CCCHCHC* + 13 H2(g)", "its_energy_eV": {"covered": {"rev-vdW-DF2": 8.35, "r²SCAN+rVV10": 9.12, "optB88-vdW": 8.57, "RPBE": 11.25, "range": "2.90 eV, 31% of their mean size (0.77 eV without RPBE)", "signs": "agree"}, "clean": {"rev-vdW-DF2": 6.73, "r²SCAN+rVV10": 7.51, "optB88-vdW": 6.93, "RPBE": 9.45}}, "rise_from_the_clean_face_eV": {"rev-vdW-DF2": 1.62, "r²SCAN+rVV10": 1.62, "optB88-vdW": 1.65, "RPBE": 1.79, "range": "0.17 eV, 10% of their mean size (0.03 eV without RPBE)", "signs": "agree"}, "in_rev-vdW-DF2": {"bonded": "C to 3 Ir (×2); C to 1 Ir; C to 2 Ir", "bonded_on_the_clean_face": "C to 3 Ir (×2); C to 1 Ir; C to 2 Ir", "bonds_to_the_slab_Å": {"C1–Ir(s)": [2.01, 2.02, 2.06], "C6–Ir(s)": [2.01], "C7–Ir(s)": [2.12, 2.21], "C14–Ir(s)": [1.98, 2.0, 2.09]}, "own_bonds_Å": {"C1–C2": 1.43, "C2–C4": 1.38, "C4–C6": 1.42, "C6–C7": 1.4, "C7–C8": 1.52, "C8–C11": 1.54, "C11–C14": 1.49}, "bader_charge_e": -0.57, "bader_charges_e": {"C1": -0.34, "C2": 0.02, "C4": 0.02, "C6": -0.12, "C7": -0.19, "C8": 0.06, "C11": 0.07, "C14": -0.34}, "work_function_eV": {"the_layer_alone": 6.13, "with_it": 4.75}, "wavenumbers_cm-1": "114 162 205 211 282 317 357 400 419 447 475 492 537 582 653 677 732 758 826 885 909 956 984 1067 1096 1116 1144 1152 1162 1245 1281 1330 1405 1412 1418 1456 2923 2948 2970 2992 3072 3096", "to_the_nearest_spectators_Å": ["C14–O(l) 2.82", "C6–O(l) 3.03", "C1–O(l) 3.22"], "structure_Å": "C1 0.00 0.00 1.23; C2 -0.10 0.21 2.64; H3 -0.11 -0.62 3.34; C4 -0.20 1.55 2.98; H5 -0.31 1.90 4.01; C6 -0.14 2.43 1.87; C7 -0.19 3.81 1.72; C8 -0.16 4.83 2.86; H9 -1.04 5.49 2.79; H10 -0.20 4.30 3.83; C11 1.13 5.67 2.74; H12 1.04 6.64 3.25; H13 1.99 5.13 3.16; C14 1.33 5.86 1.28; Ir(s) -1.32 -0.69 -0.12; Ir(s) 1.43 -0.66 -0.03; Ir(s) 0.02 1.66 0.02; Ir(s) -1.32 4.03 -0.06; Ir(s) 1.31 4.11 0.14; Ir(s) 2.74 6.53 0.03; Ir(s) 0.07 6.49 -0.11; O(l) 4.14 5.72 1.28; O(l) 2.75 3.13 1.31; O(l) 2.89 -1.43 1.27"}, "run_times": ["a search for a fragment's layers with the learned potential PET-MAD (114 atoms): 1,346 s on 16 vCPUs (AMD EPYC).", "anneals by molecular dynamics, and relaxations with a learned potential, and not DFT (102 atoms): 136 s on one shared H100.", "relaxations with a learned potential, and not DFT, 2 runs (102 to 116 atoms): 1 to 2 s each on one shared H100.", "rev-vdW-DF2 relaxation of a slab in our DFT code, 10 runs (102 to 116 atoms): 75 to 568 s each on 16 vCPUs (AMD EPYC, Intel Xeon).", "rev-vdW-DF2 single point on a slab in our DFT code, with a search for lower electronic states, 4 runs (102 to 116 atoms): 43 to 724 s each on 16 vCPUs (AMD EPYC).", "a search for a fragment's poses with the learned potential PET-MAD (110 atoms): 901 s on 16 vCPUs (AMD EPYC).", "a search for a fragment's poses among spectators with the learned potential PET-MAD (116 atoms): 351 s on 16 vCPUs (AMD EPYC).", "r²SCAN+rVV10 single point on a slab in our DFT code, with a search for lower electronic states, 2 runs (102 to 116 atoms): 228 to 322 s each on 16 vCPUs (AMD EPYC).", "optB88-vdW single point on a slab in our DFT code, with a search for lower electronic states, 2 runs (102 to 116 atoms): 60 to 135 s each on 16 vCPUs (AMD EPYC).", "RPBE single point on a slab in our DFT code, with a search for lower electronic states, 2 runs (102 to 116 atoms): 61 to 188 s each on 16 vCPUs (AMD EPYC, Intel Xeon).", "rev-vdW-DF2 force constants of an adsorbate by finite differences in our DFT code, 3 runs (116 atoms): 1,365 to 2,777 s each on 16 vCPUs (AMD EPYC, Intel Xeon)."]}